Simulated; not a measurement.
{"formula": "RhZr2Te4", "space_group": "C2/m", "property": "plasma frequency and Fermi velocity", "method": {"name": "r²SCAN+rVV10", "program": "The DFT code and BoltzTraP2 26.3.1", "known_error": "In our tests on 28 metals, its plasma frequencies missed the measured ones by 13% in the median and were mostly too high, most of all in the magnets Fe and FeSn, at 1.7 and 2.6 times the measured."}, "notes": ["BoltzTraP2 interpolated the bands from 914 irreducible k-points. The sums over the Fermi surface are at 300 K, without spin–orbit coupling. The plasma frequency is Drude's, unscreened. All electrons are taken to have one mean free path λ, which isn't calculated. Correlations that make electrons heavier are left out."], "structure": {"cell": {"a": 14.613, "b": 3.962, "c": 6.794, "beta": 116.84}, "sites": [["Rh", "2a", 0, 0, 0], ["Zr", "4i", 0.2519, 0, 0.2623], ["Te", "4i", 0.1091, 0, 0.4482], ["Te", "4i", 0.385, 0, 0.05]], "relaxed_in": "r²SCAN+rVV10", "starting_structure": "a calculated one from the Alexandria database"}, "values": {"plasma_frequency_eV": 2.75, "rms_fermi_velocity_1e5_m_per_s": 3.4, "resistivity_times_mean_free_path_1e-16_ohm_m2": 24.8, "lowest_plasma_frequency_eV": 2.28, "highest_plasma_frequency_eV": 3.27, "resistivity_times_mean_free_path_along_best_axis_1e-16_ohm_m2": 18.9, "resistivity_times_mean_free_path_along_worst_axis_1e-16_ohm_m2": 32.0}, "ground_state": {"method": "r²SCAN+rVV10", "program": "dft", "energy_above_hull_meV_per_atom": 65, "magnetic_order": "none"}, "notes_on_the_results": {"notes": ["The plasma frequency is 3.27 eV at 4° from a, 2.60 along b and 2.28 at 4° from the normal to the ab plane, with a root mean square of 2.75. On their own k-mesh, these sums have 0.62 states per eV and atom at the Fermi level.", "The resistivity times λ is 18.9 × 10⁻¹⁶ Ω m² at 6° from a, 27.2 along b and 32.0 at 6° from the normal to the ab plane, with a harmonic mean of 24.8."]}, "run_times": {"this_property": ["r²SCAN+rVV10 single point with band energies, 5 runs (7 atoms, 240 k-points): from 9 s (bands at 121 k-points) to 19 s (bands at 914 k-points) on 16 vCPUs (AMD EPYC), summing to 70 s.", "BoltzTraP2, band interpolation and Boltzmann transport, 3 runs (7 atoms, 4 bands): from 2 s (121 irreducible k-points) to 5 s (914 irreducible k-points) on 4 vCPUs (AMD EPYC), summing to 9 s.", "Together these used 19 vCPU-minutes."]}}